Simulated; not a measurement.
{"formula": "C13H9BCl3N", "space_group": "P-1", "property": "Bader charges", "method": {"name": "r²SCAN+rVV10, with Bader's analysis of the density", "program": "our DFT code", "known_error": "In our tests on over 100 crystals, our DFT code's and VASP's mean charges of an element differed by 0.01 e in the median, and by about 0.3 e at most, in perchlorates, where our DFT code's match a calculation with all the electrons."}, "notes": ["Sites are numbered by element in the order of the structure's list, and are given only where an element's atoms differ by 0.05 e or more.", "A Bader charge is not an oxidation state: in a salt it's usually smaller, and in an alloy it also counts how the atoms share the space.", "Our own script averages the atoms' charges, and gives any maximum of the density on a bond between two like atoms of a non-metal or metalloid to those atoms."], "caution": "The crystal's structure or ground state is in some doubt; see the notes after the results.", "structure": {"cell": {"a": 8.734, "b": 9.222, "c": 9.374, "alpha": 84.09, "beta": 63.9, "gamma": 62.96}, "sites": [["C", "2i", 0.0055, 0.1962, 0.003], ["C", "2i", 0.0063, 0.2488, 0.3883], ["C", "2i", 0.0344, 0.8097, 0.8364], ["C", "2i", 0.0674, 0.234, 0.2217], ["C", "2i", 0.1276, 0.2595, 0.9042], ["C", "2i", 0.1358, 0.792, 0.5113], ["C", "2i", 0.1537, 0.2838, 0.7447], ["C", "2i", 0.1774, 0.8541, 0.7298], ["C", "2i", 0.2249, 0.8487, 0.5701], ["C", "2i", 0.2257, 0.3035, 0.9666], ["C", "2i", 0.2624, 0.3583, 0.6534], ["C", "2i", 0.3284, 0.388, 0.8727], ["C", "2i", 0.3437, 0.4153, 0.7213], ["H", "2i", 0.0657, 0.2984, 0.4376], ["H", "2i", 0.0682, 0.8403, 0.0425], ["H", "2i", 0.0822, 0.2441, 0.6996], ["H", "2i", 0.1835, 0.7773, 0.3831], ["H", "2i", 0.2519, 0.887, 0.7774], ["H", "2i", 0.2829, 0.3774, 0.5317], ["H", "2i", 0.3345, 0.8817, 0.4881], ["H", "2i", 0.3893, 0.437, 0.921], ["H", "2i", 0.4189, 0.4848, 0.6536], ["B", "2i", 0.382, 0.2463, 0.1554], ["N", "2i", 0.2143, 0.2673, 0.1162], ["Cl", "2i", 0.3256, 0.4509, 0.2348], ["Cl", "2i", 0.3829, 0.842, 0.0277], ["Cl", "2i", 0.4195, 0.096, 0.2997]], "relaxed_in": "r²SCAN+rVV10", "starting_structure": "a measured one from the Crystallography Open Database"}, "values": {"mean_charges_e": {"C": 0.06, "H": 0.09, "B": 2.1, "N": -1.51, "Cl": -0.72}, "charges_of_unlike_sites_e": {"C1": -0.03, "C2": 0.01, "C3": 0.02, "C4": 0.46, "C5": 0.02, "C6": -0.03, "C7": -0.02, "C8": -0.04, "C9": -0.02, "C10": 0.45, "C11": -0.02, "C12": 0.0, "C13": -0.03}, "mean_basin_volumes_Å3": {"C": 10.5, "H": 6.4, "B": 2.2, "N": 11.9, "Cl": 30.5}}, "ground_state": {"method": "r²SCAN+rVV10", "program": "our DFT code", "energy_above_hull_meV_per_atom": 174, "magnetic_order": "none"}, "notes_on_the_results": {"notes": ["The remaining notes are on the crystal's structure and ground state.", "In our tests on crystals of molecules, so narrow a gap in r²SCAN+rVV10 was typically 25 to 40% narrower than HSE06's, which may itself be too narrow."]}, "run_times": {"this_property": ["Our DFT code, r²SCAN+rVV10 single point with Bader charges (54 atoms, 80 k-points): 40 s on 16 vCPUs (AMD EPYC)."]}}